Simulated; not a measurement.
{"material": "amorphous Co₈₆Nb₁₄", "nominal_atomic_percent": {"Co": 86.0, "Nb": 14.0}, "how_its_cells_were_made": "The learned potential PET-OMat-S 1.0 cooled 4 melts of about 100 atoms (starting temperature 1800 to 2100 K) at 14 to 49 K/ps, with its pressure corrected to DFT's, to 45% of their starting temperature, and then to 300 K in a few ps. VASP, in r²SCAN at one k-point, with collinear spin from a ferromagnetic start, then relaxed each glass's atoms and volume at 0 K. So fast a quench leaves more disorder than a real glass has, and the composition may really crystallise or unmix.", "cell": "Number 3 of 3. One cell's values scatter about the glass's.", "atoms_in_the_cell": {"Co": 86, "Nb": 14}, "structure": {"method": "A learned potential's quench, relaxed in r²SCAN by VASP.", "cubic_cell_side_angstrom": 10.595, "positions_angstrom": {"Co": [[1.29, 9.1, 1.33], [9.45, 4.59, 9.8], [9.82, 7.95, 6.9], [7.64, 2.93, 9.52], [0.16, 1.6, 6.96], [7.07, 8.41, 0.25], [9.83, 8.44, 2.16], [3.11, 8.23, 5.27], [8.01, 0.38, 9.91], [7.71, 6.91, 6.98], [2.15, 9.05, 9.32], [3.2, 7.28, 7.66], [1.39, 6.34, 6.09], [7.63, 4.05, 1.11], [6.59, 9.18, 4.32], [9.28, 8.91, 0.01], [9.75, 5.5, 7.54], [8.56, 6.56, 0.88], [1.09, 2.41, 4.57], [5.23, 3.91, 8.42], [8.34, 0.88, 7.58], [3.9, 0.27, 9.4], [9.56, 6.3, 5.34], [2.66, 6.13, 3.92], [6.42, 0.66, 5.77], [3.1, 2.85, 9.17], [10.1, 10.2, 5.94], [7.14, 6.59, 4.61], [6.4, 5.62, 2.31], [5.28, 9.41, 2.34], [1.9, 0.7, 8.22], [7.17, 7.79, 2.47], [1.68, 4.92, 0.07], [3.22, 2.94, 0.89], [2.63, 7.26, 0.24], [1.83, 1.43, 2.29], [5.0, 7.39, 1.07], [8.32, 4.49, 5.86], [9.16, 6.49, 3.13], [5.0, 7.31, 3.74], [3.12, 7.96, 2.54], [3.8, 5.51, 9.68], [1.81, 3.89, 2.58], [1.21, 6.5, 2.17], [3.53, 9.53, 0.75], [9.0, 2.21, 0.72], [7.51, 4.91, 8.16], [8.24, 0.25, 4.38], [8.81, 8.5, 4.42], [5.34, 3.73, 0.19], [5.59, 1.8, 9.39], [5.04, 4.85, 4.1], [4.45, 3.64, 6.16], [4.49, 10.13, 4.83], [3.61, 9.62, 7.32], [7.58, 8.76, 8.59], [8.1, 4.38, 3.52], [4.38, 1.06, 1.48], [2.88, 10.14, 3.11], [6.11, 10.48, 8.08], [8.97, 6.98, 9.16], [0.39, 4.07, 6.26], [7.93, 2.17, 2.85], [5.66, 3.22, 2.49], [0.18, 7.11, 0.24], [5.32, 6.2, 7.92], [2.25, 2.62, 6.73], [6.21, 5.07, 6.14], [9.17, 3.19, 7.72], [10.37, 0.31, 0.83], [6.39, 2.86, 4.8], [1.99, 0.72, 0.02], [0.34, 4.98, 4.07], [6.82, 2.69, 7.11], [5.96, 0.87, 3.35], [10.09, 1.69, 9.29], [10.29, 2.46, 2.69], [0.85, 3.68, 8.64], [4.01, 6.08, 5.83], [0.81, 2.74, 0.4], [1.4, 8.77, 7.01], [7.92, 9.46, 6.42], [5.81, 10.29, 0.09], [2.84, 4.8, 7.59], [6.63, 1.73, 0.91], [2.52, 4.25, 5.07]], "Nb": [[0.82, 8.12, 4.32], [10.32, 9.84, 8.66], [2.06, 0.18, 5.51], [4.78, 8.33, 9.31], [1.04, 6.58, 8.65], [9.15, 2.32, 5.13], [5.56, 8.28, 6.4], [6.51, 5.89, 10.21], [3.74, 2.24, 3.93], [7.93, 10.27, 1.99], [3.84, 5.31, 1.79], [10.11, 4.66, 1.6], [4.33, 1.36, 7.01], [0.0, 0.04, 3.45]]}}, "density": {"method": "The volume that VASP's r²SCAN gave after the learned potential's quench.", "known_error": "Against 31 measured amorphous metals it was 3% high on average, and its root-mean-square error in a change was 9%.", "g_per_cm3": 8.89}}